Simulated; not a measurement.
{"formula": "Mg2Si", "space_group": "Fm-3m", "property": "the optical frequencies, with the atoms that move in each", "method": {"name": "lattice dynamics at Γ, starting from the crystal as relaxed in vdW-DF3-opt2", "program": "VASP 6.6.1", "run_in": "vdW-DF3-opt2", "as_run": ["VASP calculated the vibrations at Γ from displacements in vdW-DF3-opt2, for the relaxed crystal."], "in_general": "The harmonic frequencies at the zone centre of the primitive cell are calculated in the ground state's own method and magnetic order, for a metal or an insulator. They leave out the longitudinal shift, anharmonicity and the rest of the zone, so they can't show that a crystal is stable. Against 15 or more crystals' measurements, r²SCAN's and HSE06's highest frequency was typically 2 or 3% off, more if soft. Our DFT code gives the force constants, or VASP the forces on displaced atoms, from which our own scripts take them. The scripts impose the crystal's symmetry and the acoustic sum rule, and find the modes."}, "notes": ["VASP calculated the vibrations at Γ from displacements in vdW-DF3-opt2, for the relaxed crystal."], "structure": {"cell": {"a": 6.334}, "sites": [["Mg", "8c", 0.25, 0.25, 0.25], ["Si", "4a", 0, 0, 0]], "relaxed_in": "vdW-DF3-opt2", "starting_structure": "a measured one from the Crystallography Open Database"}, "values": {"lowest_optical_vibration_at_Γ_in_cm⁻¹": 258, "highest_vibration_at_Γ_without_the_longitudinal_shift_in_cm⁻¹": 276}, "notes_on_the_results": {"notes": ["Optical vibrations at Γ in cm⁻¹, each with the element that has the largest share of its kinetic energy: 258 (×3, 100% Mg), 276 (×3, 63% Si). In a polar crystal these are the transverse frequencies.", "Each element's frequency in cm⁻¹, if one of its atoms moved in every primitive cell, all in step, with the other atoms held, as a root mean square over sites and directions: Mg 217 and Si 220. The root mean square of all the frequencies at Γ, with the three acoustic ones as zero, is 218 cm⁻¹."]}, "run_times": {"this_calculation": ["VASP, vdW-DF3-opt2 forces in one displaced cell for Γ phonons, 2 runs (3 atoms, 6×6×6 k-mesh): 17 to 26 s each on 16 vCPUs."]}}